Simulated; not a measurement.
{"formula": "K2ThF6", "space_group": "Immm", "property": "Bader charges", "method": {"name": "r²SCAN, with Bader's analysis of the density", "program": "our DFT code", "known_error": "In our tests on over 100 crystals, our DFT code's and VASP's mean charges of an element differed by 0.01 e in the median, and by about 0.3 e at most, in perchlorates, where our DFT code's match a calculation with all the electrons."}, "notes": ["A Bader charge is not an oxidation state: in a salt it's usually smaller, and in an alloy it also counts how the atoms share the space.", "Our own script averages the atoms' charges, and gives any maximum of the density on a bond between two like atoms of a non-metal or metalloid to those atoms.", "The values leave out spin–orbit coupling.", "The remaining notes are on the crystal's structure and ground state.", "The gap of a halide in r²SCAN is typically 25 to 35% too narrow, by our tests.", "With spin–orbit coupling a gap in r²SCAN is usually too narrow, so it needn't be nearer the real one than the gap without."], "values": {"mean_charges_e": {"K": 0.9, "Th": 3.01, "F": -0.8}, "mean_basin_volumes_Å3": {"K": 18.9, "Th": 17.4, "F": 16.1}}, "structure": {"cell": {"a": 4.157, "b": 6.093, "c": 12.508}, "sites": [["K", "4i", 0, 0, 0.3298], ["Th", "2a", 0, 0, 0], ["F", "4h", 0, 0.2934, 0.5], ["F", "8l", 0, 0.2275, 0.1435]], "relaxed_in": "r²SCAN", "starting_structure": "a calculated one from the Alexandria database"}, "ground_state": {"method": "r²SCAN", "program": "our DFT code", "energy_above_hull_meV_per_atom": 19, "magnetic_order": "none"}, "notes_on_the_results": {"notes": ["The basins leave out 4% of the cell, where the density is under 0.001 electrons per bohr³.", "The remaining notes are on the crystal's structure and ground state.", "The crystal lies 19 meV per atom above another structure of this formula, one from the Materials Project in space group P-62m."]}, "run_times": {"this_property": ["Our DFT code, r²SCAN single point with Bader charges (9 atoms, 243 k-points): 10 s on 4 vCPUs (Intel Xeon)."]}}